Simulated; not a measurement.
{"material": "amorphous SiO₂/largely crystalline HfO₂ with an oxide layer of 50% Ge and 50% Ra", "family": "dipole layers between amorphous silica and largely crystalline hafnia", "design": {"dopant": "Ra", "codopant": "Ge", "share": 50}, "added_cations_1e14_per_cm2": {"Ge": 3.63, "Ra": 3.63}, "method": "Learned potentials made this structure. NEP89 quenched the two films, and PET-MAD relaxed them, and then, with every mass set to 25 u, melted the middle of the stack at 5000 K, held it at 3200 K for 4.5 ps, cooled it to 1400 K in 9 ps and then to 100 K, and relaxed it. r²SCAN at 500 eV (PAW, Γ point, dipole correction) then relaxed it for up to 12 steps, towards 0.12 eV/Å. Atoms tagged 0 stayed where the potentials put them, and those tagged 2 moved as one body. The undoped stacks' and crystalline oxides' values were calculated beforehand in the DFT code, with the same PAW files. A threshold shift is the vacuum step of a blank, which is the same stack with a layer of HfO₂, less this stack's.", "check_against_measurements": "This method missed its check: for six elements, differences between mean shifts were 0.32 V off, where 0.25 was allowed and predicting no change gives 0.44. That supports a large change's direction, and not its size. The other quantities are unchecked. No measured shift was compared for Ge. No measured shift was compared for Ra.", "limits": "There is no silicon channel, gate metal or fixed charge, and the layer was put at the interface by hand. The potentials have no explicit long-range electrostatics. PET-MAD's energies favour large dipoles more than r²SCAN's do, so it probably exaggerates differences between layers. The slab's free faces can set its gap. The melt's height is fixed by an assumed volume for each oxide, which the added thickness mostly repeats.", "note": "This is one small glass. Its step scatters from glass to glass by 0.6 to 1.2 V, depending on the layer, so only the mean of many is a prediction. A state's shares are as the DFT code divides it among the atoms, and another division would give other shares.", "zero_of_the_shifts": "The blank only adds HfO₂ to HfO₂, which should shift nothing, yet its vacuum step lies 0.26 ± 0.05 V from that of the stack with no layer, for an unknown cause. So the zero of these shifts is unsure by about that much, and those from the blank were mostly more negative than the measured ones.", "threshold_shift_of_all_cells_V": {"mean": -0.895, "standard_error": 0.082, "cells": 118, "mean_from_the_stack_with_no_layer": -0.644}, "r2SCAN": {"vacuum_step_hafnia_less_silica_eV": -1.836, "slab_gap_eV": 3.157, "highest_filled_state_shares": {"O": 0.95, "Si": 0.01, "Hf": 0.0, "Ra": 0.01, "Ge": 0.03}, "lowest_empty_state_shares": {"O": 0.51, "Si": 0.01, "Hf": 0.35, "Ra": 0.05, "Ge": 0.09}, "threshold_shift_V": 0.82, "largest_force_left_eV_per_angstrom": 0.078, "dopants": {"Ge": {"effective_coordination_number": 4.28, "oxygen_bond_angstrom": 1.789, "share_of_its_oxygens_on_Si": 0.53, "share_of_its_oxygens_on_Hf": 0.29}, "Ra": {"effective_coordination_number": 6.33, "oxygen_bond_angstrom": 2.789, "share_of_its_oxygens_on_Si": 0.33, "share_of_its_oxygens_on_Hf": 0.62}}, "Si_O_Si_bridges": 42, "oxygens_on_one_Si": 12, "O_O_bonds": 0}, "structure_from_the_learned_potentials": {"cell_angstrom": [10.5, 10.5, 30.0], "elements": "O Si O O O Si Si Si Si O O Si O O O O Si O O O O O O Si O Si O O O O O Si O O O O Si O O Si O O Si O Si Si O O O Si Si Si Si O Si Si O Si O O O Si Si O O O O O O O O O O Hf O O O Hf Hf Hf O O O Hf O O O O Hf Hf Hf Hf O Hf Hf O O O O O Hf Hf O O O Hf Hf Hf O O O O O O O Hf O O O O O O O Hf O O Hf Hf Hf O O Hf O O O O Hf O O O O O O Hf O Ra Ra O Ge Ge O O Ra Ge O O Ra O O O O Ge O O", "tags": "10011101111111000001100011010111011110101011100001010001110100000111000122221112212121111111212211222121222122221112111221121212211122112211221211111111111111111111", "positions_angstrom": [[4.915, 9.535, 12.617], [4.524, 10.298, 6.013], [1.972, 4.996, 6.559], [3.689, 10.429, 10.282], [1.731, 3.57, 10.471], [4.823, 2.366, 13.333], [3.104, 3.962, 7.129], [10.064, 6.489, 12.18], [6.208, 7.722, 10.34], [1.006, 8.678, 10.275], [8.767, 6.634, 13.133], [0.926, 9.071, 11.851], [3.812, 1.316, 12.652], [7.533, 4.392, 11.006], [4.598, 0.019, 7.651], [3.506, 0.895, 5.35], [0.924, 6.164, 7.024], [7.426, 4.479, 6.406], [9.435, 8.549, 8.723], [0.082, 4.967, 12.345], [7.973, 0.905, 12.203], [1.912, 10.171, 6.954], [0.801, 6.593, 8.593], [9.848, 1.529, 6.357], [0.556, 7.702, 12.665], [7.471, 6.364, 14.054], [3.828, 8.836, 5.789], [9.961, 2.28, 11.063], [4.62, 3.964, 6.462], [4.407, 5.405, 15.928], [5.063, 7.08, 11.294], [0.003, 7.641, 9.526], [3.237, 8.404, 8.307], [4.219, 4.528, 11.103], [6.471, 7.645, 14.084], [2.565, 6.153, 10.786], [3.706, 10.36, 11.929], [7.57, 10.186, 7.606], [6.571, 5.182, 13.347], [2.565, 8.672, 6.833], [10.322, 10.245, 12.015], [9.697, 3.078, 6.764], [7.059, 3.903, 12.453], [3.752, 6.071, 13.298], [3.941, 6.034, 11.702], [2.15, 1.126, 6.233], [9.974, 0.565, 7.67], [9.91, 5.659, 6.64], [6.497, 2.114, 6.993], [2.878, 4.638, 10.137], [7.138, 0.727, 6.422], [9.316, 0.822, 11.314], [8.919, 4.444, 7.112], [8.658, 4.427, 8.73], [4.135, 9.626, 8.936], [7.293, 4.914, 9.491], [5.508, 8.821, 9.401], [3.59, 5.049, 14.531], [6.092, 4.233, 8.608], [2.343, 9.627, 12.372], [2.488, 2.455, 7.128], [8.942, 10.105, 8.488], [6.124, 3.7, 7.065], [1.508, 7.546, 6.35], [8.492, 1.073, 5.578], [6.973, 6.523, 9.556], [8.744, 0.261, 9.924], [9.698, 6.779, 10.634], [3.309, 4.565, 8.594], [6.03, 0.002, 5.477], [0.724, 1.404, 5.5], [5.829, 2.894, 12.203], [3.56, 2.657, 22.832], [5.31, 3.774, 23.114], [0.063, 5.184, 22.632], [5.303, 5.145, 24.583], [8.375, 0.932, 19.272], [9.012, 2.942, 19.408], [7.039, 10.346, 20.42], [7.062, 1.191, 24.223], [7.06, 10.434, 22.641], [8.764, 4.063, 21.091], [1.808, 10.394, 24.595], [7.025, 5.286, 20.429], [7.057, 7.908, 22.824], [5.274, 9.176, 21.018], [3.624, 4.105, 18.865], [7.25, 3.818, 19.054], [10.423, 10.174, 20.171], [3.697, 10.464, 20.528], [10.383, 5.946, 20.676], [2.728, 5.34, 17.164], [3.548, 5.185, 22.632], [1.975, 7.917, 19.066], [8.813, 3.772, 23.117], [8.806, 5.147, 24.584], [0.066, 7.952, 19.692], [6.614, 9.187, 18.882], [8.815, 10.395, 24.593], [5.31, 10.395, 24.597], [5.307, 9.025, 23.124], [3.579, 5.345, 20.549], [3.557, 10.433, 22.64], [3.164, 1.69, 19.62], [0.062, 2.658, 22.834], [3.553, 6.436, 24.217], [1.81, 3.775, 23.12], [1.643, 3.074, 19.247], [0.061, 10.435, 22.636], [0.056, 7.909, 22.827], [5.314, 2.338, 24.643], [1.802, 7.588, 24.647], [6.534, 6.376, 18.632], [8.544, 6.563, 20.438], [2.118, 5.204, 15.172], [3.561, 1.188, 24.223], [7.988, 5.937, 15.512], [8.837, 1.395, 15.243], [8.761, 9.427, 21.0], [1.812, 2.337, 24.65], [5.308, 7.585, 24.645], [7.195, 10.071, 14.156], [5.468, 1.186, 20.42], [7.055, 6.438, 24.213], [2.016, 3.988, 20.993], [7.052, 5.184, 22.628], [5.305, 7.748, 19.365], [8.808, 9.026, 23.12], [0.062, 1.186, 24.224], [3.663, 6.616, 18.759], [1.936, 6.602, 20.619], [9.195, 0.674, 17.154], [7.064, 2.658, 22.83], [8.803, 7.587, 24.644], [7.958, 9.793, 16.798], [1.457, 6.865, 17.466], [1.806, 9.026, 23.12], [3.555, 7.908, 22.833], [3.68, 9.194, 18.911], [5.287, 6.455, 20.902], [1.806, 5.146, 24.594], [8.811, 2.338, 24.65], [0.275, 1.746, 19.935], [0.056, 6.439, 24.217], [1.675, 3.666, 17.339], [5.514, 10.313, 16.393], [6.552, 3.968, 16.503], [5.325, 2.086, 17.857], [6.546, 9.002, 12.947], [7.713, 1.324, 13.888], [1.12, 2.684, 13.336], [0.124, 10.12, 18.145], [8.777, 7.488, 17.577], [0.656, 3.308, 11.844], [9.296, 2.69, 17.467], [5.914, 1.767, 14.458], [10.354, 3.886, 15.125], [0.018, 4.515, 19.27], [8.082, 3.147, 13.478], [7.21, 8.479, 11.413], [5.184, 3.829, 20.817], [4.818, 2.615, 19.432], [4.029, 3.531, 14.127], [1.828, 9.589, 20.763]]}, "structure_after_r2SCAN": {"cell_angstrom": [10.5, 10.5, 30.0], "elements": "O Si O O O Si Si Si Si O O Si O O O O Si O O O O O O Si O Si O O O O O Si O O O O Si O O Si O O Si O Si Si O O O Si Si Si Si O Si Si O Si O O O Si Si O O O O O O O O O O Hf O O O Hf Hf Hf O O O Hf O O O O Hf Hf Hf Hf O Hf Hf O O O O O Hf Hf O O O Hf Hf Hf O O O O O O O Hf O O O O O O O Hf O O Hf Hf Hf O O Hf O O O O Hf O O O O O O Hf O Ra Ra O Ge Ge O O Ra Ge O O Ra O O O O Ge O O", "tags": "10011101111111000001100011010111011110101011100001010001110100000111000122221112212121111111212211222121222122221112111221121212211122112211221211111111111111111111", "positions_angstrom": [[4.796, 9.422, 12.579], [4.524, 10.298, 6.013], [1.972, 4.996, 6.559], [3.634, 10.409, 10.278], [1.555, 3.614, 10.357], [4.714, 2.312, 13.332], [3.104, 3.962, 7.129], [9.942, 6.45, 12.173], [6.143, 7.657, 10.364], [0.962, 8.645, 10.305], [8.624, 6.564, 13.103], [0.831, 9.036, 11.873], [3.707, 1.241, 12.678], [7.471, 4.298, 10.996], [4.598, 0.019, 7.651], [3.506, 0.895, 5.35], [0.924, 6.164, 7.024], [7.426, 4.479, 6.406], [9.435, 8.549, 8.723], [-0.054, 4.929, 12.328], [7.832, 0.766, 12.158], [1.912, 10.171, 6.954], [0.801, 6.593, 8.593], [9.848, 1.529, 6.357], [0.419, 7.674, 12.68], [7.337, 6.243, 14.036], [3.828, 8.836, 5.789], [9.833, 2.259, 11.144], [4.62, 3.964, 6.462], [4.024, 5.381, 15.995], [5.004, 6.956, 11.294], [-0.025, 7.619, 9.53], [3.237, 8.404, 8.307], [4.059, 4.436, 11.137], [6.326, 7.516, 14.075], [2.498, 6.142, 10.766], [3.618, 10.303, 11.925], [7.57, 10.186, 7.606], [6.451, 5.072, 13.302], [2.565, 8.672, 6.833], [10.24, 10.217, 12.038], [9.697, 3.078, 6.764], [6.934, 3.79, 12.419], [3.587, 5.993, 13.313], [3.839, 5.959, 11.721], [2.15, 1.126, 6.233], [9.974, 0.565, 7.67], [9.91, 5.659, 6.64], [6.497, 2.114, 6.993], [2.775, 4.624, 10.112], [7.138, 0.727, 6.422], [9.223, 0.781, 11.335], [8.919, 4.444, 7.112], [8.658, 4.427, 8.73], [4.135, 9.626, 8.936], [7.287, 4.888, 9.501], [5.472, 8.781, 9.428], [3.346, 4.97, 14.545], [6.092, 4.233, 8.608], [2.253, 9.582, 12.394], [2.488, 2.455, 7.128], [8.942, 10.105, 8.488], [6.124, 3.7, 7.065], [1.508, 7.546, 6.35], [8.492, 1.073, 5.578], [6.953, 6.489, 9.577], [8.723, 0.25, 9.913], [9.641, 6.751, 10.612], [3.309, 4.565, 8.594], [6.03, 0.002, 5.477], [0.724, 1.404, 5.5], [5.688, 2.805, 12.156], [2.889, 2.457, 22.804], [4.639, 3.574, 23.085], [-0.608, 4.984, 22.603], [4.632, 4.945, 24.554], [7.879, 0.776, 19.696], [8.39, 2.716, 19.389], [6.415, 10.13, 20.428], [6.392, 0.991, 24.194], [6.39, 10.234, 22.613], [8.105, 3.795, 21.077], [1.138, 10.195, 24.566], [6.394, 5.081, 20.382], [6.386, 7.708, 22.796], [4.6, 8.983, 20.991], [2.989, 4.004, 18.864], [6.636, 3.595, 19.031], [9.738, 9.996, 20.163], [3.031, 10.296, 20.477], [9.794, 5.751, 20.624], [2.231, 5.211, 17.112], [2.877, 4.985, 22.603], [1.289, 7.81, 18.946], [8.143, 3.573, 23.088], [8.136, 4.948, 24.555], [-0.585, 7.725, 19.666], [5.992, 9.026, 18.822], [8.144, 10.195, 24.565], [4.64, 10.196, 24.568], [4.637, 8.826, 23.095], [2.925, 5.215, 20.527], [2.886, 10.233, 22.611], [2.56, 1.582, 19.651], [-0.608, 2.458, 22.806], [2.883, 6.236, 24.189], [1.14, 3.575, 23.092], [1.038, 2.956, 19.188], [-0.609, 10.236, 22.607], [-0.615, 7.71, 22.798], [4.643, 2.138, 24.614], [1.132, 7.388, 24.618], [5.928, 6.203, 18.645], [7.936, 6.309, 20.459], [1.827, 5.045, 15.083], [2.89, 0.988, 24.194], [7.813, 5.79, 15.491], [8.957, 1.094, 14.955], [8.101, 9.116, 20.997], [1.142, 2.138, 24.622], [4.637, 7.386, 24.616], [7.019, 9.964, 14.178], [4.853, 0.976, 20.342], [6.384, 6.238, 24.184], [1.317, 3.869, 20.97], [6.382, 4.984, 22.599], [4.677, 7.577, 19.334], [8.137, 8.826, 23.091], [-0.609, 0.987, 24.195], [3.04, 6.51, 18.713], [1.312, 6.475, 20.542], [9.036, 0.543, 16.876], [6.393, 2.459, 22.801], [8.133, 7.388, 24.615], [7.476, 10.076, 16.905], [0.875, 6.682, 17.377], [1.135, 8.826, 23.092], [2.885, 7.709, 22.804], [3.028, 9.077, 18.858], [4.648, 6.277, 20.876], [1.136, 4.946, 24.565], [8.14, 2.138, 24.621], [-0.243, 1.538, 19.765], [-0.615, 6.24, 24.188], [1.113, 3.554, 17.277], [4.991, 10.276, 16.39], [6.161, 3.84, 16.442], [4.662, 2.021, 17.798], [6.411, 8.886, 12.971], [7.57, 1.174, 13.843], [1.178, 2.706, 13.257], [-0.331, 9.809, 18.15], [8.117, 7.473, 17.622], [0.586, 3.304, 11.808], [8.65, 2.397, 17.405], [5.794, 1.678, 14.443], [10.038, 3.777, 15.022], [-0.635, 4.313, 19.224], [7.918, 2.995, 13.452], [7.128, 8.403, 11.45], [4.545, 3.637, 20.805], [4.217, 2.444, 19.408], [3.962, 3.491, 14.163], [1.166, 9.426, 20.762]]}, "run_times": ["melt and quench of 2 cells with the learned potential PET-MAD, 64 runs (164 atoms): 2,034 to 4,594 s each on 4 vCPUs (AMD EPYC, Intel Xeon).", "r²SCAN relaxation, 128 runs (164 atoms): 271 to 3,019 s each on 16 vCPUs (AMD EPYC, Intel Xeon).", "HSE06 single point, 4 runs (164 atoms): 438 to 837 s each on 16 vCPUs (AMD EPYC, Intel Xeon)."]}